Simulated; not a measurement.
{"fragment": "Cl2", "formula": "Cl2", "face": "CsCl-type RuSi(110)", "about": "Part of a network of reactions for the thermal atomic layer deposition of RuSi on itself. The slab was cut from the crystal at rev-vdW-DF2's lattice (a = 2.931 Å), and is 6.3 Å thick, with its lowest 50% of atoms held and Ru and Si outermost. In rev-vdW-DF2 it had the lowest surface energy of 8 endings of 5 low-index faces that aren't polar, each in its smallest cell, at chemical potentials midway between those of the film's equilibria with its two neighbouring solids. In rev-vdW-DF2's tests of this slab with Cl, CO and an adatom, a finer k-mesh than the energies' moved an energy of adsorption by up to 0.03 eV (1.5%), a wider cell (where the site was the same) by 0.02 eV (1.1%), and more held layers by 0.04 eV (2.2%), where the percentages are of those energies' mean size. The film is taken to be this form of the crystal, though it may grow in another, or be amorphous.", "method": "Plane-wave PAW DFT. rev-vdW-DF2 made the structures and vibrations, from starts that learned potentials proposed, and r²SCAN+rVV10, optB88-vdW and RPBE are single points on those structures. optB88-vdW is close kin to rev-vdW-DF2, so their agreement shows little, and RPBE has no dispersion, so it binds large fragments too weakly. A star marks what is adsorbed. Each fragment is alone in its cell on a clean face, where a film that grows is crowded and rough. Energies are electronic, with no zero-point energy unless they say so. The slab is Ru32Si32, with its lowest 32 atoms held, in a cell of 0.97 nm² by 22.5 Å, with a dipole correction. Its k-mesh is 2×2 shifted for structures and 3×3 for energies, which are extrapolated from a Gaussian smearing of 0.2 eV. Each energy had a search for lower electronic states. rev-vdW-DF2's also tested for a magnet, and the other methods have spin only where it found one. Free molecules and solids were relaxed in rev-vdW-DF2 too, in cells and meshes of their own, and each method has one cutoff for them and the slab. Atoms count as bonded within 1.22 times the sum of their covalent radii plus 0.1 Å, and hollows of different stacking aren't told apart. Wavenumbers are with the slab held still, so by the reduced mass the stretch of a bond to one of its atoms is too low, by up to about half where that atom is much the lighter.", "search": "The learned potential PET-MAD relaxed 40 starts, which were made by docking it at random sites. Another learned potential relaxed 48 more starts. DFT relaxed 3 of the proposed structures.", "known_errors": ["Against 9 binding energies of H, O and small molecules on Ru, Rh and Ir, derived from measurements, the mean absolute error was 0.33 eV (29% of the mean size) in rev-vdW-DF2, 0.49 (43%) in r²SCAN+rVV10, 0.33 (29%) in optB88-vdW and 0.29 (25%) in RPBE. In rev-vdW-DF2, all of them were too strong. RPBE's error is mostly that of NH₃ and two alkanes, which it binds too weakly or not at all. In rev-vdW-DF2, 7 differences between them of over 0.2 eV (0.61 on average) were 25% off, and 100% had the right sign. So rev-vdW-DF2 missed our pass mark (0.2 eV and 25%, with differences under 50% off and 85% right in sign). Trends between faces are barely tested. No measured case had a halogen, a precursor or a large ligand, or was on Mo or a compound.", "A random 75 early fragments were searched again, about three times as hard and from another seed. In rev-vdW-DF2 that found a state over 0.1 eV lower (3% of a mean formation energy) in 6 of them, by at most 0.8 eV. The larger ones among them had had about 50 to 65 starts on PET-MAD, where later ones have 112."], "first_starts_that_became_something_else_on_PET-MAD": {"2 Cl*": 40}, "outcome": "No minimum was found in which it stays whole. In rev-vdW-DF2 the lowest of its starts relaxed to 2 Cl*.", "run_times": ["a search for a fragment's poses with the learned potential PET-MAD (66 atoms): 101 s on 16 vCPUs (AMD EPYC).", "relaxations with a learned potential, and not DFT (66 atoms): 8 s on one shared H100.", "rev-vdW-DF2 relaxation of a slab, 4 runs (64 to 66 atoms): 22 to 202 s each on 16 vCPUs (AMD EPYC).", "rev-vdW-DF2 single point on a slab, with a search for lower electronic states, 2 runs (64 atoms): 13 to 132 s each on 16 vCPUs (AMD EPYC).", "r²SCAN+rVV10 single point on a slab, with a search for lower electronic states (64 atoms): 57 s on 16 vCPUs (AMD EPYC).", "optB88-vdW single point on a slab, with a search for lower electronic states (64 atoms): 25 s on 16 vCPUs (AMD EPYC).", "RPBE single point on a slab, with a search for lower electronic states (64 atoms): 15 s on 16 vCPUs (AMD EPYC)."]}